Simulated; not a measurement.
{"formula": "CsLi2OsBr8", "space_group": "P-1", "property": "Bader charges", "method": {"name": "r²SCAN+rVV10, with Bader's analysis of the density", "program": "our DFT code", "known_error": "In our tests on over 100 crystals, our DFT code's and VASP's mean charges of an element differed by 0.01 e in the median, and by about 0.3 e at most, in perchlorates, where our DFT code's match a calculation with all the electrons."}, "notes": ["Sites are numbered by element in the order of the structure's list, and are given only where an element's atoms differ by 0.05 e or more.", "A Bader charge is not an oxidation state: in a salt it's usually smaller, and in an alloy it also counts how the atoms share the space.", "Our own script averages the atoms' charges, and gives any maximum of the density on a bond between two like atoms of a non-metal or metalloid to those atoms.", "The values leave out spin–orbit coupling.", "The remaining notes are on the crystal's structure and ground state.", "Without a U, the gap in r²SCAN+rVV10 of a compound with moments on an open d shell can be several times too narrow.", "With spin–orbit coupling a gap in r²SCAN+rVV10 is usually too narrow, so it needn't be nearer the real one than the gap without.", "The magnetic orders were compared without spin–orbit coupling, which is strong on Os, and can change which is lowest.", "r²SCAN+rVV10 can choose the wrong magnetic order, or give one to a crystal that really has none."], "values": {"mean_charges_e": {"Cs": 0.86, "Li": 0.89, "Os": 1.26, "Br": -0.49}, "charges_of_unlike_sites_e": {"Br1": -0.44, "Br2": -0.29, "Br3": -0.41, "Br4": -0.81}, "mean_basin_volumes_Å3": {"Cs": 37.4, "Li": 3.9, "Os": 14.9, "Br": 36.6}}, "structure": {"cell": {"a": 6.558, "b": 6.784, "c": 8.286, "alpha": 74.59, "beta": 85.22, "gamma": 83.88}, "sites": [["Cs", "1a", 0, 0, 0], ["Li", "2i", 0.4659, 0.4697, 0.8319], ["Os", "1g", 0, 0.5, 0.5], ["Br", "2i", 0.0719, 0.5416, 0.7788], ["Br", "2i", 0.2135, 0.1751, 0.5504], ["Br", "2i", 0.2999, 0.6939, 0.3732], ["Br", "2i", 0.4718, 0.2131, 0.1059]], "relaxed_in": "r²SCAN+rVV10", "starting_structure": "a calculated one from the Alexandria database"}, "ground_state": {"method": "r²SCAN+rVV10", "program": "our DFT code", "energy_above_hull_meV_per_atom": 49, "magnetic_order": "antiferromagnetic"}, "run_times": {"this_property": ["Our DFT code, r²SCAN+rVV10 single point with Bader charges (24 atoms, 60 k-points, spin-polarised): 2.9 min on 16 vCPUs (Intel Xeon)."]}}